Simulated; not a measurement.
{"formula": "RuGe2", "space_group": "C2/m", "property": "Bader charges", "method": {"name": "r²SCAN, with Bader's analysis of the density", "program": "our DFT code", "known_error": "In our tests on over 100 crystals, our DFT code's and VASP's mean charges of an element differed by 0.01 e in the median, and by about 0.3 e at most, in perchlorates, where our DFT code's match a calculation with all the electrons."}, "notes": ["A Bader charge is not an oxidation state: in a salt it's usually smaller, and in an alloy it also counts how the atoms share the space.", "Our own script averages the atoms' charges, and gives any maximum of the density on a bond between two like atoms of a non-metal or metalloid to those atoms.", "Electrons between the atoms, as in an electride, count as an atom's unless the density has a maximum there."], "caution": "The crystal's structure or ground state is in some doubt; see the notes after the results.", "structure": {"cell": {"a": 8.999, "b": 3.091, "c": 7.681, "beta": 119.05}, "sites": [["Ru", "4i", 0.1529, 0, 0.2001], ["Ge", "4i", 0.1462, 0, 0.5361], ["Ge", "4i", 0.3974, 0, 0.1064]], "relaxed_in": "r²SCAN", "starting_structure": "a calculated one, made by putting other elements into a structure from the Materials Project or the Crystallography Open Database and relaxing it with the learned potential PET-OMat"}, "values": {"mean_charges_e": {"Ru": -0.46, "Ge": 0.23}, "mean_basin_volumes_Å3": {"Ru": 16.4, "Ge": 15.1}}, "ground_state": {"method": "r²SCAN", "program": "our DFT code", "energy_above_hull_meV_per_atom": 46, "magnetic_order": "none"}, "notes_on_the_results": {"notes": ["The remaining notes are on the crystal's structure and ground state.", "The ground state's bands, in r²SCAN, touch or overlap only slightly, and that functional can close a real gap."]}, "run_times": {"this_property": ["Our DFT code, r²SCAN single point with Bader charges (6 atoms, 1,080 k-points): 35 s on 4 vCPUs (AMD EPYC)."]}}